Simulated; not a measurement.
{"formula": "ZrCo3", "space_group": "R-3m", "property": "plasma frequency and Fermi velocity", "method": {"name": "r²SCAN", "program": "The DFT code and BoltzTraP2 26.3.1", "known_error": "In our tests on 28 metals, its plasma frequencies missed the measured ones by 13% in the median and were mostly too high, most of all in the magnets Fe and FeSn, at 1.7 and 2.6 times the measured."}, "notes": ["BoltzTraP2 interpolated the bands from 396 irreducible k-points. The sums over the Fermi surface are at 300 K, without spin–orbit coupling. The plasma frequency is Drude's, unscreened. All electrons are taken to have one mean free path λ, which isn't calculated. Correlations that make electrons heavier are left out.", "These are the figures of the magnetic order that is given, and can change much with that order.", "The remaining notes are on the crystal's structure and ground state.", "r²SCAN puts the magnetic metals Cr, Fe and Co too low in energy beside many of their compounds, so one that has been made can seem unstable, most of all where that element is among its competing phases.", "r²SCAN can give a metal moments that are too large, or that the real one lacks, and can choose the wrong order."], "structure": {"cell": {"a": 4.833, "c": 23.769}, "sites": [["Zr", "3a", 0, 0, 0], ["Zr", "6c", 0, 0, 0.1401], ["Co", "3b", 0, 0, 0.5], ["Co", "6c", 0, 0, 0.3308], ["Co", "18h", 0.1682, 0.8318, 0.2502]], "relaxed_in": "r²SCAN", "starting_structure": "a calculated one from the Alexandria database"}, "values": {"plasma_frequency_eV": 2.54, "rms_fermi_velocity_1e5_m_per_s": 1.74, "resistivity_times_mean_free_path_1e-16_ohm_m2": 16.7, "lowest_plasma_frequency_eV": 2.51, "highest_plasma_frequency_eV": 2.61, "resistivity_times_mean_free_path_along_best_axis_1e-16_ohm_m2": 16.3, "resistivity_times_mean_free_path_along_worst_axis_1e-16_ohm_m2": 17.4, "spin_polarisation_of_current_percent": 43}, "ground_state": {"method": "r²SCAN", "program": "dft", "energy_above_hull_meV_per_atom": 49, "magnetic_order": "ferromagnetic"}, "notes_on_the_results": {"notes": ["The plasma frequency is 2.51 eV in the ab plane and 2.61 along c, with a root mean square of 2.54.", "The resistivity times λ is 16.3 × 10⁻¹⁶ Ω m² in the ab plane and 17.4 along c, with a harmonic mean of 16.7.", "The mean plasma frequency is 2.15 eV for the majority spin and 1.36 eV for the minority spin, which add in squares. In these sums the two spins have 0.28 and 0.81 states per eV and atom, with root-mean-square velocities of 2.89 and 1.08 × 10⁵ m/s. With one relaxation time, the current's spin polarisation is 43%, in favour of the majority spin."]}, "run_times": {"this_property": ["r²SCAN single point with band energies, 6 runs (12 atoms, 784 k-points, spin-polarised): from 28 s (bands at 58 k-points) to 51 s (bands at 320 k-points) on 16 vCPUs (AMD EPYC), summing to 3.7 min.", "BoltzTraP2, band interpolation and Boltzmann transport, 3 runs (12 atoms, 22 bands): from 5 s (58 irreducible k-points) to 7 s (396 irreducible k-points) on 4 vCPUs (AMD EPYC), summing to 18 s.", "Together these used 60 vCPU-minutes."]}}